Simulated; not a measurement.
{"title": "A matched pair for the selective deposition of Mo: Mo(MeCp)(CO)₂(NO), with SiMe₂(NMe₂)₂ as the inhibitor, on W(110) and on Si₃N₄", "precursor": "Mo(MeCp)(CO)₂(NO) [dicarbonyl(methylcyclopentadienyl)(nitrosyl)molybdenum]", "inhibitor": "SiMe₂(NMe₂)₂ [bis(dimethylamino)dimethylsilane]", "co-reactant": "H₂ [hydrogen]", "series": ["Selective deposition: each precursor, after SiMe₂(NMe₂)₂ [bis(dimethylamino)dimethylsilane], on two surfaces. The first is bare W(110), and the second is amorphous Si₃N₄ with 4.3 NH₂ and 4.3 NH per nm²", "Selective deposition: Mo(MeCp)(CO)₂(NO) [dicarbonyl(methylcyclopentadienyl)(nitrosyl)molybdenum], after each inhibitor, on two surfaces. The first is bare W(110), and the second is amorphous Si₃N₄ with 4.3 NH₂ and 4.3 NH per nm²"], "method": "Plane-wave PAW DFT, on periodic slabs. Learned potentials quenched any glass and proposed the poses and paths, and r²SCAN+rVV10 refined the lowest, so it gives the structures, bond lengths and charges. The other functionals' energies are single points on those structures, with hybrids only where the slab has a gap. A lower pose or path may exist, and only a few sorts of first reaction were searched. On a layer those were up to three sorts at what is left of the surface, and one attack on the inhibitor.", "known_errors": "Such calculations failed our test of whether they predict a measured selectivity. A kinetic rule, which we fixed beforehand, turned their energies into a call of growth on one surface, on the other, or with no selectivity. It was right for 22 of 50 published cases (44%), where always saying “no selectivity” is right for 25. Of the 25 selective cases it got 6 and had 3 backwards, and it called 9 of the other 25 selective. Where all the functionals agreed it was right for 19 of 38. On 24 further cases it got 11, as does that same guess. This tests the slabs, the energies and that rule together, and says nothing of any one energy's accuracy. The simpler comparisons of rates that are given here weren't tested themselves, and neither they nor the methods' agreement should be read as a forecast of whether or where a film grows. Each surface is one small, ideal patch, which is taken to stay as it is. A rate is that of the most reactive site that was found, however scarce, so a face with few such sites can seem as reactive as one with many. Steps, grain boundaries, dirt, later reactions, the precursor's decomposition in the gas and the growth of nuclei are left out, so a ratio of first steps' rates isn't a film's selectivity. This method's transition states missed our check against measurements: r²SCAN+rVV10 put 18 of 19, mostly of small molecules on silicon and metals, lower against the gas than experiments do, and was off by 0.38 eV on average (76% of their mean size, or 3.7 decades in a rate at 250 °C), and rev-vdW-DF2 by 0.30 eV (59%). A second check judged r²SCAN+rVV10's mean errors by pass marks that we fixed beforehand. Its measurements are mostly of small molecules, and its desorptions mostly of weakly bound ones, near 200 K. The 55 free-energy barriers to desorption from metals were 22% off, mostly too high, which passes, but is no better than guessing one value for all (rev-vdW-DF2 was 30% off, mostly too low, and misses). Without Au and Ag r²SCAN+rVV10's error is 32%, which would miss. The 31 on bare oxides and graphite were 18% off, which passes (rev-vdW-DF2 was 29% off, and misses). The 20 prefactors of desorption were 1.5 decades off, mostly too high, which only just passes, but is no better than guessing one value for all. The 16 free-energy barriers to a first reaction on metals were 26% off, mostly too low, which misses (rev-vdW-DF2 was 26% off, mostly too low, and misses). The 14 free-energy barriers to a layer's decomposition on metals were 51% off, mostly too high, which misses, and is no better than guessing one value for all (rev-vdW-DF2 was 50% off, and misses). The worst was four times too high, in a perfect layer that left its fragments no free site, and 3 more layers gave no value. The 10 chances that a precursor reacts at a collision were 4.2 decades off, too high in 8, which misses, and is no better than guessing one value for all (rev-vdW-DF2 was 4.0 decades off, too high in 8, and misses). About half of those references are our estimates from the dose that saturates a face, whereas the calculation is for its best site. The 12 chances that H₂ or CH₄ reacts at a collision with a metal were 1.6 decades off, too high in 12, which passes (rev-vdW-DF2 was 1.0 decades off, too high in 10, and passes). The 43 full layers' densities were 27% off, which misses. On metals the outcome was right for 42 of 43 molecules that react on heating, and 18 of 27 that leave whole, which misses. Another 5 of its slowest cases hadn't ended. No rate was checked for a precursor of Mo, Ru or Hf, on a native oxide, or for any precursor on a layer. The Si₃N₄ slab isn't in its lowest form. The values here count from the slab as it was prepared, unless they say otherwise.", "definitions": "Energies are electronic ones, in eV, with no zero-point term. A binding energy, a top and a reaction energy count from the surface and the molecule apart, and are negative where they lie lower. A reaction's top is its highest saddle, or what stands in for one, and its products may lie higher still. Its barrier is that top above the whole molecule's bound state, as it's given. No barrier was searched between that state and the gas or a path's start, so the desorption barrier is taken as the binding's size. A reaction's values are those of the site where its path was followed, and its product may lie lower at another. A table of the fastest reaction's rates takes each method's own fastest at each temperature. But on a layer each reaction's way in from the gas was followed too, and gives the top where it's the harder step. A layer's loss counts from the intact layer, with any co-reactant apart. It's that of one of the better-held molecules, so a weaker one may go sooner, and the last ones later. A method that has no value for it is given r²SCAN+rVV10's in the fates. Those and the uptakes are a freshly dosed layer's, before any co-reactant. A star marks what is bound to the surface, and ·H a molecule or ligand that has taken up a hydrogen.", "rates": {"about": "Rates are by transition-state theory, from each named method's energies on r²SCAN+rVV10's structures, with a value for each temperature. The spread is the range of the methods' logarithms. rev-vdW-DF2 and optB88-vdW are close kin, so their agreement shows little. Gases are ideal, with their translation, rigid rotation, symmetry number and spin. Calculated vibrations are r²SCAN+rVV10's harmonic ones, of the whole molecule and of the surface's light atoms that it engages. A small imaginary one counts as real, and any under 50 cm⁻¹ is raised to that. Estimated vibrations come from a rule of ours, which turns a gas's rigid motions into soft vibrations and is fitted to calculated ones, so their prefactors are only typical ones. On 919 calculated states, most of them outside that fit, it misses the free energy's thermal part by 12% on average (about 13-fold in a rate at 280 °C), and by far more with bulky ligands, so it's shifted to match a like calculated state where there is one. For a bulky precursor that is bonded or reacting on an insulator's layer, that shift instead comes from fits of ours to how tightly its structure is held, made on about 4,000 calculated states. With each face left out in turn, they miss those states' thermal part by 5% on average (about threefold in a rate at 250 °C). They're less sure in the most crowded states, and at a top that is no saddle. On a conductor's layer the same fits are used, and are less sure, since they were made on insulators. They're corrected there by half of their mean miss on the clean face, for that precursor or else for others. Every site is taken to cover 0.2 nm², to match the calculated one, to ignore its neighbours and to trap each molecule that strikes it while it's empty. Desorption follows from that by detailed balance. “At once” marks a constant over kT/h, about 10¹³ s⁻¹, where this theory fails and no spread is given. A reaction's rate is how fast an unreacted site is converted for good, if that were its only reaction. A product can fall back until its by-product leaves, or until a further step uses it up, which is assumed to take a second. Only the time that a site spends unreacted is counted, so a rate can exceed that step's. A reaction with no barrier, whose product lies below the bound molecule, is taken straight from the gas, with no wait as that molecule, so its rate is an upper limit. A layer's group that leaves as a molecule counts as lost only once it's in the gas. An H atom that splits off an arriving molecule on a metal is assumed not to return. The rate includes the wait for a molecule, so it can't exceed the collisions, and methods that all reach that limit may still differ on the barrier. Tunnelling, other conformers and a weakly bound molecule's free gliding are left out, so the spread isn't the whole error. These are single steps on an ideal face, and not rates of growth.", "celsius": [150, 250, 350], "pressures_Pa": {"precursor": 10, "inhibitor": 100, "co-reactant": 100}}, "surfaces": {"W(110)": {"is": "bare W(110)", "work_function_eV": {"r²SCAN+rVV10": 4.99}}, "Si₃N₄": {"is": "amorphous Si₃N₄ with 4.3 NH₂ and 4.3 NH per nm²", "note": "This is one patch of 1.2 nm² of one glass, whose sites differ from each other and from other patches'. Its top has tetrahedra that share an edge, which may be unusually reactive.", "slab's_band_edges_from_the_vacuum_eV": {"r²SCAN+rVV10": {"highest_filled": -4.53, "lowest_empty": -0.76}, "HSE06-D3(BJ)": {"highest_filled": -5.15, "lowest_empty": -0.75}}}}, "precursor_on_the_clean_surfaces": {"W(110)": {"cell": "1.13 nm², 64 atoms before the gas, 3×3 k-points and 540 eV", "doubts": ["Some of these results are doubtful; see the notes after them."], "whole_molecule": {"held_by": "4 bonds between its Mo and the face's W, 6 bonds between its C and the face's W, 3 bonds between its N and the face's W and 3 bonds between its O and the face's W", "shortest_distances_Å": {"its Mo to the face's W": 2.66, "its C to the face's W": 2.06, "its N to the face's W": 2.02}, "its_most_stretched_bond": "N–O, by 24%", "bader_charge_of_the_bound_molecule_e": -3.11, "binding_energy_eV": {"r²SCAN+rVV10": -7.07, "rev-vdW-DF2": -6.22, "optB88-vdW": -6.0, "spread": "1.07 eV (15%)"}, "vibrations": "calculated", "desorption": {"log10_prefactor_per_second_at_250_C": 21.7, "log10_rate_constant_per_second": {"r²SCAN+rVV10": [-62.9, -46.7, -35.7], "rev-vdW-DF2": [-52.8, -38.5, -28.9], "optB88-vdW": [-50.1, -36.4, -27.1], "spread": [12.8, 10.3, 8.6]}}}, "fastest_reaction_by_r²SCAN+rVV10_at_250_C": {"equation": "Mo(MeCp)(CO)₂(NO) → O* + C₈H₇MoNO₂*", "doubts": ["Some of these results are doubtful; see the notes after them."], "sort": "scission of its N–O bond", "bader_charge_of_the_gas's_atoms_at_its_end_e": -4.17, "reaction_energy_eV": {"r²SCAN+rVV10": -11.29, "rev-vdW-DF2": -10.16, "optB88-vdW": -9.91, "spread": "1.38 eV (12%)"}, "vibrations": "calculated", "notes_on_the_results": {"doubts": ["No barrier was found on the path to its product, so its rate is an upper limit."]}}, "log10_rate_of_the_fastest_reaction_per_site_per_second": {"r²SCAN+rVV10": [4.2, 4.2, 4.1], "rev-vdW-DF2": [4.2, 4.2, 4.1], "optB88-vdW": [4.2, 4.2, 4.1], "spread": [0.0, 0.0, 0.0]}, "other_reactions": [{"equation": "Mo(MeCp)(CO)₂(NO) → Mo(MeCp)(CO)(NO)* + CO*", "r²SCAN+rVV10": {"top_eV": -6.61, "reaction_energy_eV": -7.12}, "notes_on_the_results": {"doubts": ["At 250 °C its product mostly falls back."]}}], "notes_on_the_results": {"doubts": ["The bound molecule has a bond far longer than in the gas (N–O, by 24%), so it's only loosely called whole."]}}, "Si₃N₄": {"cell": "1.16 nm², 105 atoms before the gas, 1×1 k-points and 540 eV", "doubts": ["Some of these results are doubtful; see the notes after them."], "whole_molecule": {"held_by": "no bond or hydrogen bond, going by distances", "shortest_distances_Å": {"its Mo to the face's H": 3.07}, "bader_charge_of_the_bound_molecule_e": -0.04, "binding_energy_eV": {"r²SCAN+rVV10": -0.87, "rev-vdW-DF2": -0.76, "optB88-vdW": -1.0, "HSE06-D3(BJ)": -1.0, "ωB97M-V": -0.97, "spread": "0.24 eV (28%)"}, "vibrations": "calculated", "desorption": {"log10_prefactor_per_second_at_250_C": 18.1, "log10_rate_constant_per_second": {"r²SCAN+rVV10": [9.0, 10.7, 11.9], "rev-vdW-DF2": [10.3, 11.8, 12.8], "optB88-vdW": [7.5, 9.5, 10.9], "HSE06-D3(BJ)": [7.4, 9.4, 10.8], "ωB97M-V": [7.8, 9.8, 11.1], "spread": [2.9, 2.4, 2.0]}}}, "fastest_reaction_by_r²SCAN+rVV10_at_250_C": {"equation": "Mo(MeCp)(CO)₂(NO) → Mo(MeCp)(CO)(NO)* + CO", "sort": "loss of its CO to the gas", "lengths_at_its_top_Å": {"Mo–C, parting": 2.54, "Mo–N, forming": 2.22}, "barrier_eV": {"r²SCAN+rVV10": 1.27, "rev-vdW-DF2": 1.29, "optB88-vdW": 1.26, "HSE06-D3(BJ)": 1.28, "ωB97M-V": 1.16, "spread": "0.13 eV (10%)"}, "top_eV": {"r²SCAN+rVV10": 0.4, "rev-vdW-DF2": 0.53, "optB88-vdW": 0.27, "HSE06-D3(BJ)": 0.28, "ωB97M-V": 0.19, "spread": "0.34 eV (85%)"}, "reaction_energy_with_the_by_product_in_the_gas_eV": {"r²SCAN+rVV10": 0.24, "rev-vdW-DF2": 0.35, "optB88-vdW": 0.14, "HSE06-D3(BJ)": -0.01, "ωB97M-V": -0.22, "spread": "0.57 eV (237%)"}, "desorption_barrier_of_the_by_product_eV": {"r²SCAN+rVV10": 0.2, "rev-vdW-DF2": 0.17, "optB88-vdW": 0.24, "HSE06-D3(BJ)": 0.2, "ωB97M-V": 0.2, "spread": "0.07 eV (35%)"}, "vibrations": "calculated", "log10_prefactor_per_second_at_250_C": 12.5}, "log10_rate_of_the_fastest_reaction_per_site_per_second": {"r²SCAN+rVV10": [-7.2, -6.1, -5.4], "rev-vdW-DF2": [-8.7, -7.3, -6.4], "optB88-vdW": [-5.6, -4.8, -4.3], "HSE06-D3(BJ)": [-5.7, -4.9, -4.4], "ωB97M-V": [-4.7, -4.1, -3.7], "spread": [4.0, 3.2, 2.7]}, "other_reactions": [{"equation": "N–H* + Mo(MeCp)(CO)₂(NO) → N–Mo(CO)₂(NO)* + MeCpH", "r²SCAN+rVV10": {"top_eV": 0.62, "reaction_energy_with_the_by_product_in_the_gas_eV": 0.72, "the_same_with_the_product_settled_to_a_lower_form_which_the_rates_do_not_use_eV": 0.35}}], "notes_on_the_results": {"doubts": ["D3's coefficients for Mo switch near these structures, by a step of about 0.09 eV for each such atom, so HSE06-D3(BJ)'s values are less sure."]}}}, "inhibitor_on_the_clean_surfaces": {"W(110)": {"cell": "1.13 nm², 64 atoms before the gas, 3×3 k-points and 510 eV", "whole_molecule": {"held_by": "2 bonds between its N and the face's W", "shortest_distances_Å": {"its N to the face's W": 2.38}, "its_most_stretched_bond": "Si–N, by 5%", "bader_charge_of_the_bound_molecule_e": -0.11, "binding_energy_eV": {"r²SCAN+rVV10": -1.95, "rev-vdW-DF2": -1.6, "optB88-vdW": -1.61, "spread": "0.35 eV (18%)"}, "vibrations": "calculated", "desorption": {"log10_prefactor_per_second_at_250_C": 20.9, "log10_rate_constant_per_second": {"r²SCAN+rVV10": [-1.4, 2.9, 5.7], "rev-vdW-DF2": [2.7, 6.2, 8.5], "optB88-vdW": [2.5, 6.1, 8.4], "spread": [4.1, 3.3, 2.8]}}}, "fastest_reaction_by_r²SCAN+rVV10_at_250_C": {"equation": "SiMe₂(NMe₂)₂ → C₆H₁₇N₂Si* + H*, by C–H scission", "sort": "scission of one of its C–H bonds", "lengths_at_its_top_Å": {"C–H, parting": 1.41}, "bader_charge_of_the_gas's_atoms_at_its_end_e": -0.96, "barrier_eV": {"r²SCAN+rVV10": 0.21, "rev-vdW-DF2": 0.23, "optB88-vdW": 0.34, "spread": "0.13 eV (62%)"}, "top_eV": {"r²SCAN+rVV10": -1.74, "rev-vdW-DF2": -1.37, "optB88-vdW": -1.27, "spread": "0.47 eV (27%)"}, "vibrations": "calculated and estimated", "log10_prefactor_per_second_at_250_C": 12.4}, "log10_rate_of_the_fastest_reaction_per_site_per_second": {"r²SCAN+rVV10": [5.3, 5.3, 5.2], "rev-vdW-DF2": [5.3, 5.3, 5.2], "optB88-vdW": [5.3, 5.3, 5.2], "spread": [0.0, 0.0, 0.0]}, "other_reactions": [{"equation": "SiMe₂(NMe₂)₂ → SiMe₂(NMe₂)* + NMe₂*", "doubts": ["Some of these results are doubtful; see the notes after them."], "r²SCAN+rVV10": {"top_eV": -1.76}, "notes_on_the_results": {"doubts": ["On its path the molecule comes near its periodic image, so the values include that contact.", "Its reaction energy is that of a lower form of the product, to which no way was calculated."]}}]}, "Si₃N₄": {"cell": "1.16 nm², 105 atoms before the gas, 1×1 k-points and 510 eV", "whole_molecule": {"held_by": "1 hydrogen bond between its N and the face's H", "shortest_distances_Å": {"its N to the face's H": 2.31}, "bader_charge_of_the_bound_molecule_e": 0.0, "binding_energy_eV": {"r²SCAN+rVV10": -0.75, "rev-vdW-DF2": -0.66, "optB88-vdW": -0.92, "HSE06-D3(BJ)": -0.81, "ωB97M-V": -0.87, "spread": "0.26 eV (35%)"}, "vibrations": "calculated", "desorption": {"log10_prefactor_per_second_at_250_C": 18.2, "log10_rate_constant_per_second": {"r²SCAN+rVV10": [10.6, 12.0, 13.0], "rev-vdW-DF2": [11.7, 12.9, "at once"], "optB88-vdW": [8.6, 10.4, 11.7], "HSE06-D3(BJ)": [9.9, 11.5, 12.5], "ωB97M-V": [9.2, 11.0, 12.1], "spread": [3.1, 2.5, null]}}}, "fastest_reaction_by_r²SCAN+rVV10_at_250_C": {"equation": "N–H* + SiMe₂(NMe₂)₂ → N–SiMe₂(NMe₂)* + HNMe₂", "sort": "exchange of its NMe₂ with the face's N–H", "lengths_at_its_top_Å": {"N–H, parting": 1.69, "H–N, forming": 1.07, "Si–N, forming": 2.45}, "barrier_eV": {"r²SCAN+rVV10": 1.43, "rev-vdW-DF2": 1.38, "optB88-vdW": 1.43, "HSE06-D3(BJ)": 1.43, "ωB97M-V": 1.49, "spread": "0.11 eV (8%)"}, "top_eV": {"r²SCAN+rVV10": 0.68, "rev-vdW-DF2": 0.72, "optB88-vdW": 0.5, "HSE06-D3(BJ)": 0.61, "ωB97M-V": 0.62, "spread": "0.22 eV (32%)"}, "reaction_energy_with_the_by_product_in_the_gas_eV": {"r²SCAN+rVV10": -0.47, "rev-vdW-DF2": -0.41, "optB88-vdW": -0.56, "HSE06-D3(BJ)": -0.62, "ωB97M-V": -0.55, "spread": "0.21 eV (45%)"}, "desorption_barrier_of_the_by_product_eV": {"r²SCAN+rVV10": 0.43, "rev-vdW-DF2": 0.41, "optB88-vdW": 0.52, "HSE06-D3(BJ)": 0.48, "ωB97M-V": 0.45, "spread": "0.11 eV (26%)"}, "vibrations": "calculated", "log10_prefactor_per_second_at_250_C": 11.3}, "log10_rate_of_the_fastest_reaction_per_site_per_second": {"r²SCAN+rVV10": [-10.9, -9.2, -8.0], "rev-vdW-DF2": [-11.4, -9.6, -8.3], "optB88-vdW": [-8.8, -7.5, -6.6], "HSE06-D3(BJ)": [-10.1, -8.6, -7.5], "ωB97M-V": [-10.3, -8.7, -7.6], "spread": [2.6, 2.1, 1.7]}}}, "inhibitor_layers": {"W(110)": {"form": "a layer of SiC₄H₁₂N and C₂H₆N from SiMe₂(NMe₂)₂, held by Si–W and N–W bonds (SiMe₂(NMe₂)₂ → SiC₄H₁₂N* + C₂H₆N*)", "molecules_in_the_cell": 2, "molecules_per_nm2": 1.3, "height_Å": 4.6, "bonds_to_the_face_of_its_largest_fragment": {"Si–W": {"for_each_molecule": 2.0, "mean_Å": 2.73}, "N–W": {"for_each_molecule": 1.0, "mean_Å": 2.28}}, "share_of_the_face_hidden_from_above": 0.83, "widest_opening_from_above_Å": 2.0, "widest_opening_with_one_missing_Å": 6.2, "energy_of_adding_the_first_eV": {"r²SCAN+rVV10": -3.34, "rev-vdW-DF2": -3.0, "optB88-vdW": -2.93, "spread": "0.41 eV (12%)"}, "loss_by_heat": {"equation": "C₄H₁₂NSi* → CH₃* + C₃H₉NSi*", "doubts": ["Only the scission of one of each molecule's Si–C bonds was searched. Its other bonds may part far sooner.", "Some of these results are doubtful; see the notes after them."], "top_eV": {"r²SCAN+rVV10": 0.74, "rev-vdW-DF2": 0.73, "optB88-vdW": 0.76, "spread": "0.03 eV (4%)"}, "reaction_energy_eV": {"r²SCAN+rVV10": 0.48, "rev-vdW-DF2": 0.46, "optB88-vdW": 0.49, "spread": "0.03 eV (6%)"}, "vibrations": "calculated and estimated", "log10_rate_of_crossing_its_top_per_molecule_per_second": {"r²SCAN+rVV10": [4.2, 5.9, 7.0], "rev-vdW-DF2": [4.4, 6.0, 7.1], "optB88-vdW": [4.0, 5.7, 6.9], "spread": [0.4, 0.3, 0.2]}, "notes_on_the_results": {"doubts": ["By r²SCAN+rVV10 at 250 °C its product mostly falls back, so its rate of crossing is an upper limit on its decomposing by this path.", "In C₄H₁₂NSi* → CH₃* + C₃H₉NSi* nothing was followed to the gas. Its products lie where the path ended, which may be far above their lowest places. So the molecule may decompose nearly as fast as it crosses that top."]}}}, "Si₃N₄": {"no_layer": "No layer was built, since by r²SCAN+rVV10 the whole molecule leaves within a second even at 100 °C, and no reaction that was found would leave a lasting product within an hour at 1 kPa and up to 400 °C."}}, "precursor_on_a_full_layer": {"W(110)": {"note": "These take the layer as given, though r²SCAN+rVV10 doesn't show it to stay at 150 or 250 or 350 °C.", "cell": "1.48 nm², with 138 atoms in the slab and its layer, 2×2 k-points and a cutoff of 540 eV", "not_searched": ["No further reaction was searched, since in the learned potential the precursor reacts freely with the face itself."], "whole_molecule": {"held_by": "bonding of its N to the face's W and bonding of its O to the face's W", "shortest_distances_Å": {"its O to the face's W": 2.11, "its N to the face's W": 2.14}, "height_of_its_Mo_above_the_undisturbed_layer's_highest_heavy_atom_Å": 0.4, "bader_charge_of_the_bound_molecule_e": -1.25, "binding_energy_eV": {"r²SCAN+rVV10": -0.67, "rev-vdW-DF2": -0.22, "optB88-vdW": -0.51, "spread": "0.45 eV (67%)"}, "vibrations": "estimated", "desorption": {"log10_rate_constant_per_second": {"r²SCAN+rVV10": ["at once", "at once", "at once"], "rev-vdW-DF2": ["at once", "at once", "at once"], "optB88-vdW": ["at once", "at once", "at once"]}}}, "fastest_reaction_by_r²SCAN+rVV10_at_250_C": {"equation": "Mo(MeCp)(CO)₂(NO) → O* + C₈H₇MoNO₂*", "doubts": ["Some of these results are doubtful; see the notes after them."], "sort": "scission of its N–O bond", "lengths_at_its_top_Å": {"N–O, parting": 1.64}, "barrier_eV": "Its top lies below the bound state that is given.", "top_eV": {"r²SCAN+rVV10": -0.74, "rev-vdW-DF2": -0.32, "optB88-vdW": -0.63, "spread": "0.42 eV (57%)"}, "reaction_energy_eV": {"r²SCAN+rVV10": -3.94, "rev-vdW-DF2": -3.21, "optB88-vdW": -3.53, "spread": "0.73 eV (19%)"}, "vibrations": "estimated", "notes_on_the_results": {"doubts": ["Its saddle wasn't followed down to the reactants and the products.", "The search moved inhibitors by up to 2.1 Å across the face, and the energies include that. No barrier to those moves was calculated, so the layer may block more than this shows."]}}, "log10_rate_of_the_fastest_reaction_per_site_per_second": {"r²SCAN+rVV10": [4.1, 3.0, 1.9], "rev-vdW-DF2": [-0.3, -1.0, -1.5], "optB88-vdW": [3.4, 2.0, 1.1], "spread": [4.4, 4.0, 3.4]}}}, "precursor_on_a_layer_with_one_molecule_missing": {"W(110)": {"note": "These take the layer as given, though r²SCAN+rVV10 doesn't show it to stay at 150 or 250 or 350 °C.", "cell": "1.48 nm², with 111 atoms in the slab and its layer, 2×2 k-points and a cutoff of 540 eV", "not_searched": ["No further reaction was searched, since in the learned potential the precursor reacts freely with the face itself."], "whole_molecule": {"held_by": "bonding of its Mo to the face's W, bonding of its C to the face's W, bonding of its N to the face's W and bonding of its O to the face's W", "shortest_distances_Å": {"its N to the face's W": 2.06, "its C to the face's W": 2.1, "its Mo to the face's W": 2.69}, "height_of_its_Mo_above_the_undisturbed_layer's_highest_heavy_atom_Å": -1.3, "bader_charge_of_the_bound_molecule_e": -2.51, "binding_energy_eV": {"r²SCAN+rVV10": -4.86, "rev-vdW-DF2": -4.19, "optB88-vdW": -4.15, "spread": "0.71 eV (15%)"}, "vibrations": "estimated", "desorption": {"log10_prefactor_per_second_at_250_C": 21.2, "log10_rate_constant_per_second": {"r²SCAN+rVV10": [-36.2, -25.2, -17.8], "rev-vdW-DF2": [-28.3, -18.8, -12.4], "optB88-vdW": [-27.8, -18.4, -12.1], "spread": [8.4, 6.8, 5.7]}}}, "fastest_reaction_by_r²SCAN+rVV10_at_250_C": {"equation": "Mo(MeCp)(CO)₂(NO) → O* + C₈H₇MoNO₂*", "doubts": ["Some of these results are doubtful; see the notes after them."], "sort": "scission of its N–O bond", "reaction_energy_eV": {"r²SCAN+rVV10": -10.98, "rev-vdW-DF2": -9.91, "optB88-vdW": -9.77, "spread": "1.21 eV (11%)"}, "vibrations": "estimated", "notes_on_the_results": {"doubts": ["No barrier was found on the path to its product, so its rate is an upper limit.", "That nothing hinders its way from the gas is the learned potential's finding alone."]}}, "log10_rate_of_the_fastest_reaction_per_site_per_second": {"r²SCAN+rVV10": [4.2, 4.2, 4.1], "rev-vdW-DF2": [4.2, 4.2, 4.1], "optB88-vdW": [4.2, 4.2, 4.1], "spread": [0.0, 0.0, 0.0]}, "other_reactions": [{"equation": "Mo(MeCp)(CO)₂(NO) → its products* (N–O parted)", "doubts": ["Some of these results are doubtful; see the notes after them."], "r²SCAN+rVV10": {"reaction_energy_eV": -8.65}, "notes_on_the_results": {"doubts": ["No barrier was found.", "That nothing hinders its way from the gas is the learned potential's finding alone."]}}]}}, "comparison": {"about": "These are calculated steps on ideal slabs, and no forecast of whether or where a film grows, even where the methods agree. A rule that we built on such steps called 22 of 50 published cases of selective deposition rightly (44%), where always saying “no selectivity” gets 25. What follows comes from the same states as the rates above. The precursor's uptake is how often an empty site gains it for at least a second. Where the bound molecule stays that long, every collision is assumed to count, less any that a calculated saddle before that state turns back. Otherwise it's the collisions times the chance of its likeliest reaction that leaves its central atom there. It has a range where a product can fall back or carry that atom off, or where the whole molecule, if it ignored its neighbours, would fill most sites but leaves within a second, as the further step that uses that state up takes a second or no time. Where r²SCAN+rVV10 has a by-product leave within that second, its calculated exit is the further step, and gives no range. By our own criterion the inhibitor stays where a lone molecule takes the layer's form within 100 s at 100 Pa, and then can't return to the gas within a second. A form that loses an H to a metal, or an acidic one to a bare metallic nitride's N or a metal's adsorbed O (whose hop to the metal is assumed), stays instead unless it's over 0.2 eV uphill in free energy, with that H adsorbed or gone as H₂ at 0.1 Pa, and always where we lack the H's energy. The layer is then taken to be complete, unless heat removes one of its molecules, or takes one over the top of a scission on a metal (other than a β hydrogen's), within a second, which may only thin it, and the precursor then has no rate. Nor has it where a form that wouldn't last crosses such a top, or loses one of two fragments other than H, sooner than it returns to the gas. Otherwise, where no form stays the surface is taken to be clean, though a few molecules may still break there, and where only another form does, whose layer wasn't calculated, the precursor has no rate. A layer is full by our own cut-off on what a further molecule gains, and a missing molecule's site is as it was before the inhibitor came. Further bonds, cross-links and reactions of a molecule's leftover ligands are left out, and only a few sorts of loss were searched. A form that has given off a by-product is assumed not to return, though on a hydroxylated oxide it might, by taking a neighbouring OH's proton.", "the_inhibitor's_fate": {"W(110)": {"note": "These leave out a possible way of decomposing, which wasn't searched.", "r²SCAN+rVV10": ["thins or decomposes", "thins or decomposes", "thins or decomposes"], "rev-vdW-DF2": ["thins or decomposes", "thins or decomposes", "thins or decomposes"], "optB88-vdW": ["thins or decomposes", "thins or decomposes", "thins or decomposes"]}, "Si₃N₄": {"r²SCAN+rVV10": ["reacts too slowly to stay", "reacts too slowly to stay", "reacts too slowly to stay"], "rev-vdW-DF2": ["reacts too slowly to stay", "reacts too slowly to stay", "reacts too slowly to stay"], "optB88-vdW": ["reacts too slowly to stay", "reacts too slowly to stay", "reacts too slowly to stay"], "HSE06-D3(BJ)": ["reacts too slowly to stay", "reacts too slowly to stay", "reacts too slowly to stay"], "ωB97M-V": ["reacts too slowly to stay", "reacts too slowly to stay", "reacts too slowly to stay"]}}, "log10_of_the_precursor's_uptake_on_W(110)_over_that_on_Si₃N₄": {"without the inhibitor": {"r²SCAN+rVV10": [11.4, 10.3, 9.5], "rev-vdW-DF2": [12.9, 11.5, 10.5], "optB88-vdW": [9.8, 9.0, 8.4], "spread": [3.1, 2.5, 2.1]}}, "at_250_C": {"the inhibitor": "By r²SCAN+rVV10, on W(110) the inhibitor thins or decomposes, and on Si₃N₄ it reacts too slowly to stay. On W(110) heat breaks up a better-held molecule of the layer in very roughly 10^-6 s (C₄H₁₂NSi* → CH₃* + C₃H₉NSi*, +0.5 eV), though its fragments may rejoin. What that leaves can differ from the calculated gap.", "without the inhibitor": "By r²SCAN+rVV10, on W(110) the precursor binds by 7.1 eV and stays, and is assumed to be taken up at every collision, which is an upper limit, as any barrier on its way in is left out. On W(110) its bound state already has a bond far longer than in the gas, and so is partly reacted. On Si₃N₄ the precursor is taken up by reacting (Mo(MeCp)(CO)₂(NO) → Mo(MeCp)(CO)(NO)* + CO), at about 10^-6 s⁻¹. Its calculated uptake is at least tenfold faster on W(110) by all 3 methods."}}, "run_times": {"about": "Measured hours of all the calculations that this pair draws on, most of which other records share. A card is a GPU.", "programs": ["dft", "dft", "PET-MAD-S 1.6.0", "simple-dftd3 1.7"], "r²SCAN+rVV10": {"core_hours": 1246.31, "card_hours": 0.13}, "rev-vdW-DF2": {"core_hours": 84.92}, "optB88-vdW": {"core_hours": 105.82}, "HSE06-D3(BJ)": {"core_hours": 7.96, "card_hours": 0.05}, "ωB97M-V": {"core_hours": 51.72, "card_hours": 0.1}, "searches, and other runs": {"core_hours": 424.27, "card_hours": 0.14}}}